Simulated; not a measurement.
{"formula": "TlYbS2", "space_group": "R-3m", "property": "shifts of the vibrations at Γ with pressure", "method": {"name": "harmonic modes at Γ, from force constants by displacements in r²SCAN, in cells with 1% less and more volume, with the shape and atoms relaxed, in the same magnetic order", "program": "The DFT code, with our own scripts for the modes and their slopes", "known_error": "We haven't tested a magnet's slopes against measurement, but in 14 insulators without moments, half of 62 measured slopes, all under 10 cm⁻¹ per GPa, were met within 0.4."}, "notes": ["A Grüneisen parameter is −d ln ν/d ln V, and a slope is that times the frequency over the bulk modulus, both at zero pressure and 0 K.", "Under 50 cm⁻¹ neither a Grüneisen parameter nor a slope counts as a value, since a small error in the forces can change them much.", "In our tests, two codes' Grüneisen parameters differed by up to 0.15 for lines above 170 cm⁻¹, and mostly by up to 0.4 for those from 90 to 150, and none under 90 was compared. For a line near 90 cm⁻¹ that pressure softens fast, they were −5.9 and −4.4.", "Polar modes are taken at their transverse frequencies.", "In our tests on 20 non-magnetic metals in r²SCAN, 1.5 times the k-points along each axis changed the highest line's Grüneisen parameter by 3% or less in 18, and by 10 and 14% in the other two.", "The magnetic order lowers the symmetry, and so splits some lines. Their means are given.", "The k-points can move a metal's low modes far: in our tests a denser mesh raised one by half in one metal, and made a large imaginary one real in another.", "The vibrations are calculated without spin–orbit coupling, which can shift them with such heavy atoms.", "The remaining notes are on the crystal's structure and ground state.", "r²SCAN binds trivalent Yb too weakly, by about 0.6 eV for each Yb atom beyond its usual error, and divalent YbCl₂ by 0.4, in our tests against measurement. It also puts Yb's filled 4f levels too high, which narrows the gap of a compound of divalent Yb or closes it.", "Beside the open 4f shell of trivalent Ce, Eu or Yb, the gap in r²SCAN usually opens at the 4f levels, and was 4 to 8 times too narrow in our tests on five oxides.", "r²SCAN can choose the wrong magnetic order, or give one to a crystal that really has none."], "caution": "Some of these results are doubtful; see the notes after them.", "values": {"highest_mode_slope_cm-1_per_GPa": 3.4, "highest_mode_gruneisen_parameter": 0.65, "least_gruneisen_parameter_of_modes_from_50_cm-1": 0.65, "modes": [{"frequency_cm-1": 43, "symmetry": "Eu", "allowed_in": "infrared", "gruneisen_parameter": null, "slope_cm-1_per_GPa": null, "kinetic_energy_and_motion": "Tl 54%, Yb 37%"}, {"frequency_cm-1": 75, "symmetry": "A2u", "allowed_in": "infrared", "gruneisen_parameter": 4.2, "slope_cm-1_per_GPa": 6.5, "kinetic_energy_and_motion": "Tl 53%, Yb 25%, S 22%"}, {"frequency_cm-1": 189, "symmetry": "Eu", "allowed_in": "infrared", "gruneisen_parameter": 1.44, "slope_cm-1_per_GPa": 5.7, "kinetic_energy_and_motion": "S 76%, Yb 24%; stretches Yb–S"}, {"frequency_cm-1": 198, "symmetry": "A2u", "allowed_in": "infrared", "gruneisen_parameter": 1.11, "slope_cm-1_per_GPa": 4.6, "kinetic_energy_and_motion": "S 63%, Yb 36%; stretches Yb–S"}, {"frequency_cm-1": 204, "symmetry": "Eg", "allowed_in": "Raman", "gruneisen_parameter": 1.29, "slope_cm-1_per_GPa": 5.5, "kinetic_energy_and_motion": "S 100%; stretches Yb–S"}, {"frequency_cm-1": 249, "symmetry": "A1g", "allowed_in": "Raman", "gruneisen_parameter": 0.65, "slope_cm-1_per_GPa": 3.4, "kinetic_energy_and_motion": "S 100%"}], "bulk_modulus_GPa": 48, "percent_change_of_axes_for_1_percent_of_volume": {"a": 0.32, "c": 0.35}}, "structure": {"cell": {"a": 4.004, "c": 21.864}, "sites": [["Tl", "3a", 0, 0, 0], ["Yb", "3b", 0, 0, 0.5], ["S", "6c", 0, 0, 0.2325]], "relaxed_in": "r²SCAN", "starting_structure": "a calculated one from the Materials Project"}, "ground_state": {"method": "r²SCAN", "program": "dft", "energy_above_hull_meV_per_atom": 8, "magnetic_order": "antiferromagnetic"}, "notes_on_the_results": {"notes": ["Its harmonic spectrum, by frozen waves, isn't settled, since shifts of the atoms by about 0.003 Å changed the energy or the moments by more than harmonic forces allow. So its stability isn't known, and the same may have spoilt the numbers here."]}, "run_times": {"this_property": ["r²SCAN relaxation in a fixed cell, 7 runs (8 atoms, 432 k-points, spin-polarised): from 45 s (1 step) to 2.3 min (3 steps) on 16 vCPUs (AMD EPYC), summing to 9.4 min.", "r²SCAN finite-difference Γ-point phonons with their ground state, 3 runs (8 atoms, 432 k-points, spin-polarised): 20 to 26 min each on 16 vCPUs (Intel Xeon), summing to 68 min.", "Together these used 21 vCPU-hours."]}}